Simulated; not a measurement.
{"formula": "Ag2Au5Ga", "space_group": "Pbam", "property": "optical response and colour of a metal", "method": {"name": "r²SCAN", "program": "dft", "known_error": "In our tests on 21 metals, its reflectance near 633 nm missed the measured one by 4 percentage points in the median, but by 19 to 28 in copper, TiN and AuAl₂, and in an earlier test by 38 in VN."}, "notes": ["The spectrum is that of independent particles, without local fields or spin–orbit coupling. The free electrons' damping isn't calculated, but taken as 0.1 eV. The transitions between bands are smeared by 0.1 eV, and their lifetimes, which would smooth peaks and dips, are left out.", "A reflectance is a flat surface's at normal incidence, and the colour is that of its mirror reflection in daylight. They and ε are means over polarisations. The film is free-standing and has that mean ε, and the sunlight is AM1.5G. The sphere is far smaller than the wavelength, and a value for a range is a mean over photon energy.", "r²SCAN puts the filled d bands of Ag and Au too high, so any transitions from them begin too low, in a true metal by some tenths of an eV.", "The lowest plasmon is taken as the first energy at which ε₁ rises through zero with an ε₂ under 2, or under 5 if that zero is sharp."], "values": {"unscreened_plasma_energy_of_free_electrons_eV": 6.47, "least_unscreened_plasma_energy_over_polarisations_eV": 5.63, "polarisation_of_plasmon_and_onset": "along c", "lowest_plasmon_eV": null, "interband_onset_eV": null, "reflectance_percent": {"450 nm": 61, "550 nm": 74, "633 nm": 79, "650 nm": 80}, "permittivity_at_633_nm": {"ε1": -16, "ε2": 9.5}, "interband_ε2": {"0.5 eV": 165, "0.75 eV": 59, "1 eV": 33, "1.25 eV": 18, "1.5 eV": 12, "2 eV": 8.7, "3 eV": 6.5, "5 eV": 4.7}, "plasmonic_quality_−ε1/ε2_at_633_nm": 1.7, "colour_CIELAB": {"L*": 89, "a*": 0, "b*": 11, "C*": 11}, "sunlight_absorbed_by_an_opaque_piece_percent": 21, "daylight_through_a_10_nm_film_percent": 38, "width_of_hyperbolic_range_eV": 0.0, "absorption_of_a_small_sphere_in_water_um2_per_um3": {"400 to 700 nm": 26, "700 to 1350 nm": 1.9}, "mean_interband_ε2_from_800_to_2500_nm": 45}, "structure": {"cell": {"a": 5.662, "b": 11.225, "c": 4.353}, "sites": [["Ag", "4g", 0.1832, 0.1432, 0], ["Au", "2b", 0, 0, 0.5], ["Au", "4g", 0.1911, 0.3983, 0], ["Au", "4h", 0.047, 0.7378, 0.5], ["Ga", "2d", 0, 0.5, 0.5]], "relaxed_in": "r²SCAN", "starting_structure": "a calculated one from the Alexandria database"}, "ground_state": {"method": "r²SCAN", "program": "dft", "energy_above_hull_meV_per_atom": 28, "magnetic_order": "none"}, "notes_on_the_results": {"notes": ["The free electrons' plasma energy is 6.47 eV (6.2 along a, 5.6 along b and 7.4 along c). The plasmon is given for light polarised along c, where the crystal conducts best. That polarisation's ε₁ first rises through zero at 5.60 eV, but with an ε₂ of 4.4 that is too damped to count as a plasmon. With such a loss a zero counts only if its width is under a fifth of its energy, and this one's width is more than that energy. That polarisation has no plasmon up to 22 eV.", "For light polarised along c, the ε₂ of the transitions between bands is already over 1 at 0.3 eV, the lowest energy that is looked at, so no onset is given.", "At 633 nm, depending on the polarisation, it reflects 80% along a, 78% along b and 81% along c, a contrast of 3 points.", "The absorption of a small sphere of it in water has no strong, clear peak between 0.5 and 5 eV, but rises to 79 μm² per μm³ by 5 eV. The sphere's plasmon needs ε₁ near −3.5 and a small ε₂.", "From 5.61 eV to 7.57 eV, ε₁ is negative for one polarisation and positive for another. But to count as hyperbolic it has to be larger in size than ε₂ in both, and no such range is 0.05 eV wide. Within that stretch it comes nearest at 6.98 eV, where ε is 0.00 + 3.8i along a, −0.15 + 3.8i along b and 0.15 + 3.7i along c."]}, "run_times": {"this_property": ["r²SCAN single point with independent-particle optics (16 atoms, 216 k-points, 232 bands, k·p interpolation between the k-points): 6.3 min on 4 vCPUs (Intel Xeon)."]}}